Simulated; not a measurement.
{"formula": "Na2Nb3F9", "space_group": "C2/m", "property": "refractive index and optical absorption", "method": {"name": "r²SCAN by independent particles, moved to HSE06's gap, without excitons, local fields, phonons or spin–orbit coupling", "program": "dft", "known_error": "In our tests on 54 crystals with direct gaps over 1.2 eV, it missed the refractive index measured below the gap by 3% on average, while Abbe numbers were about a quarter too high, and absorption near the edge was often only half the measured."}, "notes": ["The onsets share the error of HSE06's gap. We have no test on such crystals, and in our tests on other compounds of early transition metals HSE06 was usually wider than the measured gap, mostly an edge of absorption, by 0.4 to 1.0 eV.", "The remaining notes are on the crystal's structure and ground state.", "The gap of a halide in r²SCAN is typically 25 to 35% too narrow, by our tests."], "caution": "Some of these results are doubtful; see the notes after them.", "values": {"refractive_index_at_long_wavelengths": 2.14, "electronic_permittivity": 4.57, "refractive_index_at_589_nm": 3.06, "refractive_index_at_589_nm_by_polarisation": {"along b": 2.91, "nearly perpendicular to the ab plane": 3.03, "at 9° from a": 3.23}, "birefringence_at_long_wavelengths": 0.023, "birefringence_at_589_nm": 0.314, "abbe_number": null, "onset_of_direct_absorption_at_1_per_μm_eV": 2.23, "onset_above_band_gap_eV": 0.0, "onset_of_direct_absorption_at_10_per_μm_eV": 2.24, "direct_absorption_at_589_nm_per_μm": 0, "efficiency_of_an_ideal_solar_cell_0.5_μm_thick_by_direct_absorption_percent": 8.0}, "structure": {"cell": {"a": 8.434, "b": 13.639, "c": 8.345, "beta": 120.1}, "sites": [["Na", "8j", 0.1572, 0.1464, 0.3385], ["Nb", "4i", 0.3152, 0, 0.0777], ["Nb", "8j", 0.1355, 0.3996, 0.1819], ["F", "4g", 0, 0.2828, 0], ["F", "4i", 0.156, 0, 0.2052], ["F", "4i", 0.2127, 0, 0.6004], ["F", "8j", 0.0513, 0.3898, 0.7227], ["F", "8j", 0.1559, 0.1103, 0.8862], ["F", "8j", 0.2129, 0.204, 0.6208]], "relaxed_in": "r²SCAN", "starting_structure": "a calculated one from the Alexandria database"}, "ground_state": {"method": "r²SCAN", "program": "dft", "energy_above_hull_meV_per_atom": 14, "magnetic_order": "none"}, "notes_on_the_results": {"notes": ["Every transition is moved up by 0.58 eV, which makes the least direct gap 2.23 eV, as in HSE06. That is also its band gap.", "The transition across r²SCAN's least direct gap, at Γ, is weak: its Kane energy 2|p|²/m is 0.29 eV, as a mean over polarisations. The first transition at that point whose mean Kane energy is 1 eV or more lies 1.75 eV higher. But absorption is strong just above that gap, so the transition across the least direct gap doesn't describe the edge.", "The polarisations' onsets lie close together: their spread, from where one reaches 1 per μm to where all do, is 0.02 eV.", "Up to 9 eV, the mean ε₂, smoothed by 0.1 eV, has 6 peaks, of which the lowest in energy and the most prominent are 11 at 2.3 eV, 15 at 4.1 eV, 10 at 5.6 eV and 3.3 at 6.7 eV.", "The mean index doesn't rise from 656 nm to 486, where it is 2.58 and 0.57, so it has no Abbe number.", "The mean indices, the absorption, its onsets and the efficiency are from n and k averaged over the three principal polarisations, whose permittivities are the eigenvalues of the complex tensor. The electronic permittivity is the mean of those eigenvalues in the static limit, and so needn't be the mean index squared.", "Sunlight (AM1.5G) offers 10.1 mA/cm² above the band gap of 2.23 eV, of which a film 500 nm thick on a mirror, with no reflection at its front, absorbs 4.5. With only the radiative loss of a perfect absorber with that gap, a film's efficiency would be 8.0%.", "At photon energies where a polarisation has a negative ε₁ and an ε₂ under 0.05, it reflects light and hardly absorbs it, so its k counts as zero in the absorption, the onsets and the efficiency. That holds for a uniform film, and for these smeared lines, which have no far tails. Lines with tails could absorb much of that light, and so could a film of very fine grains, unless all three ε₁ are negative. Counting that k would raise the efficiency from 8.0 to 9.7%. Part of the solar current comes from photon energies at which a polarisation has a negative ε₁, and a flat face would reflect over 90% of its light. Leaving those k out would lower the efficiency from 8.0 to 7.0%."]}, "run_times": {"this_property": ["HSE06 single point with band energies (28 atoms, 3×3×3 k-mesh, bands at 5 k-points): 47 s on 16 vCPUs (Intel Xeon).", "r²SCAN single point with independent-particle optics (28 atoms, 45 k-points, 237 bands, k·p interpolation between the k-points): 3.3 min on 4 vCPUs (Intel Xeon).", "r²SCAN single point with independent-particle optics (28 atoms, 45 k-points, 1 k-point for the optics, 71 empty bands): 20 s on 16 vCPUs (Intel Xeon).", "Together these used 31 vCPU-minutes."]}}